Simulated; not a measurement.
{"formula": "AgGa(SeO4)2", "space_group": "P-3", "property": "band gap", "method": {"name": "HSE06, without phonons or spin–orbit coupling, but for the values that name the coupling", "program": "dft", "known_error": "In our tests on crystals other than halides to which it gave 4 to 6 eV, HSE06 missed 14 measured band gaps by 0.4 eV on average, nearly always too narrow, and 28 edges of absorption by as much, either way."}, "notes": ["HSE06's band edges were sought on its k-mesh, at points where the ground state's bands lie at or near their edges, and where its own levels pointed to a narrower gap. So a place that symmetry doesn't fix is usually taken from those bands, and is only rough.", "The change that spin–orbit coupling makes to the gap is from HSE06 made self-consistent with it.", "Coordinates of k are in the reciprocal axes of the conventional cell."], "values": {"band_gap_eV": 4.12, "gap_type": "indirect", "valence_top_at": "near k = (0, 0.4, 0.33)", "conduction_bottom_at": "Γ", "least_direct_gap_eV": 4.19, "least_direct_gap_at": "Γ", "band_gap_with_spin_orbit_eV": 4.04, "gap_type_with_spin_orbit": "direct", "valence_top_with_spin_orbit_at": "Γ", "least_direct_gap_with_spin_orbit_eV": 4.04}, "structure": {"cell": {"a": 4.906, "c": 7.365}, "sites": [["Ag", "1a", 0, 0, 0], ["Ga", "1b", 0, 0, 0.5], ["Se", "2d", "1/3", "2/3", 0.2649], ["O", "2d", "1/3", "2/3", 0.0456], ["O", "6g", 0.0314, 0.3322, 0.3386]], "relaxed_in": "r²SCAN", "starting_structure": "a calculated one from the Alexandria database"}, "ground_state": {"method": "r²SCAN", "program": "dft", "energy_above_hull_meV_per_atom": 20, "band_gap_eV": 2.74, "magnetic_order": "none"}, "notes_on_the_results": {"notes": ["The remaining notes are on the crystal's structure and ground state.", "The crystal lies 20 meV per atom above another structure of this formula, one built by analogy with a form of AgGaS₂O₈, in space group C2/m."]}, "run_times": {"this_property": ["HSE06 single point with band energies (12 atoms, 75 k-points, bands at 4 k-points): 18 s on 16 vCPUs (AMD EPYC).", "r²SCAN+SOC single point with band energies (12 atoms, 48 k-points, with a search for the band edges over many further k-points): 8 s on 16 vCPUs (AMD EPYC).", "HSE06+SOC single point (12 atoms, 75 k-points): 59 s on 16 vCPUs (AMD EPYC).", "Together these used 23 vCPU-minutes."]}}